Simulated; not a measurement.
{"material": "amorphous Sb₃₃Ge₁₀Se₅₇", "family": "selector and phase-change alloys", "design": {"base": "Se", "second": "Ge", "second_percent": 10, "third": "Sb", "third_percent": 33, "fourth": null, "fourth_percent": 0}, "nominal_atomic_percent": {"Ge": 10.0, "Sb": 33.0, "Se": 57.0}, "method": "One cell of this glass, which learned potentials quenched from the melt and DFT then relaxed. One cell's values scatter about the glass's. The melts were cooled under a load, which was chosen to bring six trial glasses near their measured densities. So fast a quench leaves more disorder than a real glass has, and the composition may really crystallise or unmix. VASP then calculated the cells in r²SCAN+rVV10 at one k-point, without spin. A cell counts as relaxed if no force is over 0.15 eV/Å. A learned potential proposes how the ions follow a strain or a field, and directions in which it slides are pinned. That can leave one cell's modulus a fifth too high. The moduli are Voigt's averages, an upper bound. Neighbours are counted within 0.4 Å of the sum of their covalent radii but not across four-membered rings, and their means are over the atoms. The mean bond length averages each kind of bond's median. The formation energy is from the elements' crystals and molecules, whose runs had their own cutoff and k-meshes, with no correction. The electrons' responses are plain r²SCAN's. The spectrum is of independent electrons on a finer mesh, with the empty bands raised by HSE06's shift. Tauc's line is fitted where α is 100,000 to 400,000 per cm. The index is at 1550 nm, from that spectrum alone. The index leaves out the defects' absorption, below the Tauc gap or under 0.25 eV in r²SCAN. A nearly gapless cell's index can be a fifth from the others'.", "check_against_measurements": {"summary": "Against measurements on chalcogenide films and glasses, this method's mean error, and its root-mean-square error in a change, were: density 3% low and 4% (32 cases, and 1 with no value); Young's modulus 14% low and 20% (32 cases); index 7% high and 11% (18 cases); dielectric constant κ 4% high and 24% (8 cases, and 2 with no value); Tauc gap 22% low and 29% (27 cases). Over amorphous materials of all sorts, they were 1% high and 2% for 50 bond lengths, and 1% high and 13% for 53 coordination numbers. Between like materials the Tauc gap did no better than predicting no change. There were too few cases to judge dielectric constant κ. No formation energy or thermal conductivity was compared.", "properties": {"density": {"bar": "met", "least_change_taken_as_resolved": "10%"}, "Young's modulus": {"bar": "missed, with an error in a change of 20%, against a bar of 13% and 44% for predicting no change", "least_change_taken_as_resolved": "22%"}, "refractive index": {"bar": "missed, with an error in a change of 11%, against a bar of 3.5% and 22% for predicting no change", "least_change_taken_as_resolved": "13%"}, "mean bond length": {"bar": "missed, with an error in a change of 2.7% among films, against a bar of 2% and 22% for predicting no change", "least_change_taken_as_resolved": "4%"}, "mean coordination number": {"bar": "missed, with an error in a change of 13% (15% among films), against a bar of 10% and 69% for predicting no change", "least_change_taken_as_resolved": "17%"}}, "failed": {"Tauc gap, between like materials": "an error in a change of 29%, against a bar of 9% and 24% for predicting no change"}}, "atoms_in_the_cell": {"Ge": 10, "Sb": 34, "Se": 58}, "density_g_per_cm3": 4.976, "youngs_modulus_gpa": 20.062, "mean_coordination": 2.588, "mean_bond_length_angstrom": 2.582, "formation_energy_ev_per_atom": -0.163, "bulk_modulus_gpa": 15.675, "shear_modulus_gpa": 7.796, "failures": [], "structure_from_the_learned_potential": {"cubic_cell_side_angstrom": 14.541, "positions_angstrom": {"Ge": [[4.448, 8.898, 11.188], [10.842, 12.393, 0.266], [14.266, 7.311, 5.56], [5.461, 11.911, 10.008], [0.155, 3.785, 5.192], [5.384, 6.02, 7.991], [9.893, 8.393, 9.489], [1.925, 11.516, 11.154], [0.403, 6.847, 13.859], [4.238, 11.852, 1.288]], "Sb": [[9.473, 6.562, 12.531], [12.165, 4.551, 0.112], [4.073, 13.985, 12.887], [2.247, 5.298, 10.537], [6.485, 8.9, 3.339], [12.218, 1.036, 1.778], [11.499, 12.393, 4.93], [5.815, 3.301, 5.49], [4.544, 9.02, 14.48], [11.233, 2.234, 12.097], [6.956, 3.162, 10.401], [13.256, 7.838, 9.487], [13.151, 9.733, 13.4], [11.865, 9.518, 2.751], [7.208, 13.193, 8.531], [10.602, 7.246, 6.156], [2.11, 1.942, 3.205], [7.326, 9.63, 0.713], [4.18, 3.059, 13.101], [0.188, 13.284, 6.171], [4.669, 13.924, 4.214], [3.048, 8.663, 7.212], [13.135, 1.96, 8.219], [9.11, 1.204, 7.415], [6.69, 11.339, 6.384], [5.616, 6.35, 13.801], [14.031, 14.1, 12.088], [8.178, 5.003, 5.978], [4.323, 5.534, 1.74], [8.473, 13.021, 11.958], [8.455, 14.015, 2.948], [7.257, 3.474, 1.649], [13.294, 3.601, 10.537], [2.19, 10.111, 4.859]], "Se": [[6.262, 11.48, 2.791], [2.205, 12.119, 13.434], [4.311, 12.396, 6.287], [2.376, 1.313, 13.708], [6.269, 1.548, 12.464], [7.939, 2.048, 3.687], [5.512, 9.743, 9.129], [11.702, 9.797, 10.151], [14.265, 5.561, 1.21], [9.117, 11.927, 9.721], [2.015, 9.21, 10.697], [8.319, 13.161, 5.433], [10.164, 0.138, 0.265], [12.697, 8.807, 6.612], [5.268, 7.58, 6.236], [10.001, 11.443, 2.283], [13.19, 12.169, 0.191], [0.57, 8.356, 3.669], [2.074, 4.465, 4.003], [0.765, 10.865, 6.939], [11.619, 14.371, 11.205], [0.299, 1.423, 10.205], [2.418, 5.754, 13.144], [10.767, 0.271, 4.096], [4.137, 4.169, 7.371], [1.35, 6.642, 7.109], [3.272, 12.869, 9.75], [11.493, 8.439, 0.443], [6.159, 11.704, 12.277], [0.684, 3.317, 7.445], [14.127, 1.698, 4.205], [4.764, 2.767, 1.537], [8.184, 4.309, 12.454], [2.664, 13.099, 2.858], [6.547, 1.629, 7.355], [6.526, 5.557, 3.131], [11.131, 6.29, 9.299], [12.976, 5.41, 4.871], [14.264, 12.099, 10.46], [10.02, 7.944, 3.673], [7.679, 5.567, 8.476], [13.868, 12.595, 3.816], [3.427, 3.058, 10.533], [8.073, 6.937, 0.183], [12.362, 13.213, 7.269], [9.88, 11.145, 13.053], [13.234, 6.866, 12.222], [3.169, 1.159, 5.433], [8.138, 8.243, 11.072], [10.135, 3.411, 6.528], [11.117, 3.355, 2.174], [0.848, 9.055, 0.035], [9.108, 1.724, 10.026], [13.343, 2.319, 13.884], [4.65, 6.521, 10.287], [4.038, 8.385, 2.551], [5.463, 13.847, 0.562], [9.08, 9.004, 7.356]]}}, "structure_relaxed_by_dft": {"cubic_cell_side_angstrom": 14.663, "positions_angstrom": {"Ge": [[4.405, 8.806, 11.273], [10.998, 12.395, 0.366], [14.365, 7.651, 5.462], [5.556, 11.836, 10.064], [14.499, 4.114, 5.204], [5.456, 5.987, 8.009], [10.019, 8.453, 9.598], [2.023, 11.56, 11.212], [0.606, 6.859, 13.905], [4.41, 11.905, 1.413]], "Sb": [[9.664, 6.853, 12.797], [12.343, 4.481, 0.042], [4.166, 14.056, 13.008], [2.659, 4.781, 9.909], [6.651, 9.027, 3.259], [12.338, 1.007, 1.83], [11.686, 12.602, 5.044], [6.02, 3.485, 5.482], [4.614, 9.1, 14.598], [11.147, 1.876, 12.196], [7.171, 3.331, 11.025], [13.425, 7.848, 9.811], [13.271, 9.761, 13.62], [12.009, 9.532, 2.841], [7.243, 13.212, 8.598], [10.766, 7.402, 6.202], [1.893, 2.09, 3.36], [7.497, 9.402, 0.532], [4.053, 3.028, 13.255], [0.311, 13.464, 6.232], [4.641, 14.141, 4.25], [3.147, 8.632, 7.332], [12.711, 2.204, 8.149], [9.009, 1.313, 7.562], [6.826, 11.528, 6.26], [5.286, 6.326, 13.881], [14.205, 14.286, 11.915], [8.266, 5.165, 5.997], [4.212, 5.571, 1.825], [8.567, 13.043, 12.106], [8.655, 14.057, 2.888], [7.108, 3.309, 1.644], [13.047, 3.47, 10.67], [2.445, 10.303, 5.025]], "Se": [[6.319, 11.629, 3.081], [2.344, 12.17, 13.484], [4.518, 12.73, 6.458], [2.374, 1.149, 13.833], [6.441, 1.773, 13.042], [7.594, 1.911, 3.76], [5.563, 9.65, 9.215], [11.826, 9.825, 10.372], [14.543, 5.435, 1.041], [9.198, 12.024, 9.82], [2.001, 9.253, 10.748], [8.432, 13.452, 5.491], [10.31, 0.02, 0.322], [12.767, 9.097, 6.498], [5.267, 7.491, 6.196], [10.167, 11.511, 2.439], [13.34, 12.136, 0.287], [0.855, 8.674, 3.708], [1.961, 4.55, 4.268], [0.854, 11.018, 6.976], [11.744, 14.233, 11.139], [0.09, 1.539, 10.056], [2.571, 5.947, 12.97], [10.836, 0.342, 4.088], [3.846, 4.32, 7.532], [1.239, 6.839, 7.067], [3.411, 12.862, 9.809], [11.58, 8.48, 0.517], [6.24, 11.704, 12.339], [14.36, 4.136, 7.597], [14.055, 1.914, 4.443], [4.541, 2.845, 1.618], [9.146, 4.335, 12.572], [2.727, 13.167, 2.854], [6.521, 1.965, 7.551], [6.537, 5.548, 3.034], [11.275, 6.386, 9.397], [13.031, 5.864, 4.462], [14.532, 12.197, 10.423], [10.043, 8.105, 3.759], [7.739, 5.544, 8.502], [14.022, 12.833, 3.88], [3.89, 2.656, 10.624], [8.007, 6.846, 0.186], [12.604, 13.474, 7.339], [9.983, 11.197, 13.248], [13.404, 6.874, 12.369], [3.165, 1.276, 5.446], [8.215, 8.227, 11.147], [10.2, 3.413, 6.61], [11.198, 3.314, 2.11], [0.869, 9.078, 0.07], [8.95, 1.536, 10.256], [13.383, 2.204, 13.921], [4.705, 6.435, 10.303], [4.184, 8.5, 2.547], [5.613, 13.848, 0.522], [9.221, 9.149, 7.491]]}}, "run_times": ["melt and quench on a learned NEP in LAMMPS, and an anneal on PET-MAD-S 1.6, 6 runs (98 to 102 atoms): 670 to 1,754 s each on 4 vCPUs (AMD EPYC, Intel Xeon).", "r²SCAN+rVV10 relaxation in VASP, 6 runs (98 to 102 atoms): 1,264 to 2,294 s each on 16 vCPUs (AMD EPYC).", "r²SCAN response to a field in VASP, 4 runs (98 to 102 atoms): 1,720 to 3,910 s each on 16 vCPUs (AMD EPYC, Intel Xeon).", "r²SCAN+rVV10 force constants in VASP, 4 runs (98 to 102 atoms): 504 to 947 s each on 16 vCPUs (AMD EPYC, Intel Xeon).", "r²SCAN+rVV10 elastic constants in VASP, 6 runs (98 to 102 atoms): 693 to 1,684 s each on 16 vCPUs (AMD EPYC, Intel Xeon).", "HSE06 levels in VASP, 4 runs (98 to 102 atoms): 210 to 241 s each on 16 vCPUs (AMD EPYC, Intel Xeon).", "r²SCAN optical spectrum in VASP, 4 runs (98 to 102 atoms): 448 to 582 s each on 16 vCPUs (AMD EPYC, Intel Xeon)."]}